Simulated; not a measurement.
{"formula": "C15H13N3", "space_group": "P2_1", "property": "orbital make-up of the electronic states", "method": {"name": "r²SCAN+rVV10, with Löwdin's projections of the states", "program": "our DFT code", "known_error": "In our tests on 61 crystals, our DFT code and VASP agreed within 0.05 eV on a centre and 1 point on a share nine times in ten, but another choice of orbitals often changes a share by 10 to 60% of itself, and typically moves a centre by 0.1 eV, or by 0.3 for an early metal's d and 0.7 for a metal's p."}, "notes": ["Our DFT code projects the states on free atoms' orbitals, made orthogonal by Löwdin's method, and our own script averages over energy, so counts and shares are approximate.", "A shell's centre is the mean energy of the middle 80% of its filled states, over all its element's atoms, and its marks are the means around their 10% and 90% points. Its count includes its share of the bonds, so a formally empty shell has one too.", "Energies are from the valence-band top, and states are counted down to −12 eV. A shell may have gaps between its marks, so its centre is a mean and needn't be a level. Weight in a distant band can pull a mark far out, and the centre too.", "The shares of the highest filled and the lowest empty state are means over any states that are degenerate with them. Those within 0.3 eV can differ, since a flatter band nearby can outweigh that state.", "The rest of the states lies in shells that aren't named, such as most elements' outer s, or in no orbital, as between the atoms.", "The remaining notes are on the crystal's structure and ground state.", "In a crystal of molecules, the gap in r²SCAN+rVV10 was typically 35 to 45% narrower than by G₀W₀ in our tests."], "caution": "Some of these results are doubtful; see the notes after them.", "values": {"filled_shells": {"C 2p": {"electrons_per_atom": 2.9, "centre_eV": -4.55, "lower_mark_eV": -9.3, "upper_mark_eV": -0.8}, "H 1s": {"electrons_per_atom": 0.7, "centre_eV": -5.6, "lower_mark_eV": -9.5, "upper_mark_eV": -2.8}, "N 2p": {"electrons_per_atom": 3.1, "centre_eV": -4.4, "lower_mark_eV": -10.0, "upper_mark_eV": -1.2}}, "shares_within_0.3_eV_of_the_valence_band_top_percent": {"C 2p": 82, "N 2p": 17, "the rest": 1}, "shares_within_0.3_eV_of_the_conduction_band_bottom_percent": {"C 2p": 75, "N 2p": 18, "H 1s": 1, "the rest": 7}, "shares_of_the_highest_filled_state_percent": {"C 2p": 82, "N 2p": 17, "the rest": 1}, "shares_of_the_lowest_empty_state_percent": {"C 2p": 65, "N 2p": 25, "H 1s": 2, "the rest": 9}}, "structure": {"cell": {"a": 7.809, "b": 5.607, "c": 13.466, "beta": 99.9}, "sites": [["C", "2a", 0.0251, 0, 0.323], ["C", "2a", 0.052, 0.9266, 0.589], ["C", "2a", 0.1141, 0.3869, 0.3905], ["C", "2a", 0.1528, 0.1733, 0.3466], ["C", "2a", 0.1408, 0.5393, 0.6562], ["C", "2a", 0.1537, 0.9604, 0.9808], ["C", "2a", 0.1668, 0.8062, 0.9014], ["C", "2a", 0.1802, 0.7526, 0.6121], ["C", "2a", 0.2332, 0.9041, 0.0784], ["C", "2a", 0.2605, 0.5948, 0.9205], ["C", "2a", 0.3285, 0.6927, 0.0978], ["C", "2a", 0.3416, 0.5389, 0.0176], ["C", "2a", 0.3602, 0.797, 0.5901], ["C", "2a", 0.4124, 0.631, 0.1998], ["C", "2a", 0.4879, 0.4184, 0.2366], ["H", "2a", 0.0558, 0.8341, 0.2885], ["H", "2a", 0.0819, 0.0919, 0.5538], ["H", "2a", 0.0795, 0.1241, 0.9671], ["H", "2a", 0.1036, 0.8491, 0.8253], ["H", "2a", 0.2139, 0.522, 0.4094], ["H", "2a", 0.2198, 1.0228, 0.1402], ["H", "2a", 0.2404, 0.4035, 0.6728], ["H", "2a", 0.2813, 0.138, 0.3303], ["H", "2a", 0.2705, 0.4722, 0.8595], ["H", "2a", 0.3569, 0.8834, 0.5172], ["H", "2a", 0.4162, 0.3753, 0.0309], ["H", "2a", 0.4325, 0.6302, 0.5911], ["H", "2a", 0.4957, 0.7478, 0.7973], ["N", "2a", 0.4272, 0.7868, 0.2785], ["N", "2a", 0.4574, 0.9583, 0.6645], ["N", "2a", 0.4941, 0.1821, 0.6395]], "relaxed_in": "r²SCAN+rVV10", "starting_structure": "a measured one from the Crystallography Open Database"}, "ground_state": {"method": "r²SCAN+rVV10", "program": "our DFT code", "energy_above_hull_meV_per_atom": 213, "magnetic_order": "none"}, "notes_on_the_results": {"notes": ["What a shell has below the lowest energy that is counted, as in the 2s bands of N, O and F, is left out, so its count can be short. That limit may run through a band here, so the marks and centres of N 2p may depend on it.", "The remaining notes are on the crystal's structure and ground state.", "Its volume ends 7% smaller than in the measured structure from which it began. The calculation leaves out thermal and zero-point expansion."]}, "run_times": {"this_property": ["Our DFT code, r²SCAN+rVV10 single point with density of states (62 atoms, 60 k-points, 400-point k-mesh for the density of states): 8.1 min on 16 vCPUs (Intel Xeon)."]}}